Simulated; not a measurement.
{"formula": "Lu(SH)S", "space_group": "Cmc2_1", "property": "refractive index and optical absorption", "method": {"name": "r²SCAN+rVV10 by independent particles, moved to HSE06's gap, without excitons, local fields, phonons or spin–orbit coupling", "program": "dft", "known_error": "In our tests on 54 crystals with direct gaps over 1.2 eV, it missed the refractive index measured below the gap by 3% on average, while Abbe numbers were about a quarter too high, and absorption near the edge was often only half the measured."}, "notes": ["Local fields would lower the index and the absorption most for light polarised perpendicular to its layers. In our tests on four layered semiconductors, that index less the one within the layers was 0.2 to 0.6 too high, so a large birefringence may be half the real one, and a small one many times too small or of the wrong sign.", "The onsets share the error of HSE06's gap. In our tests on 150 semiconductors to which it gave 1 to 4 eV, HSE06 missed the measured gap by 0.3 eV on average, and was up to about 1 eV too narrow in ionic ones.", "Coordinates of k are in the reciprocal axes of the conventional cell.", "The remaining notes are on the crystal's structure and ground state.", "The gap in r²SCAN+rVV10 is typically 20 to 30% too narrow, by our tests."], "structure": {"cell": {"a": 3.911, "b": 16.796, "c": 5.265}, "sites": [["Lu", "4a", 0, 0.1867, 0], ["H", "4a", 0, 0.4504, 0.2899], ["S", "4a", 0, 0.2013, 0.5013], ["S", "4a", 0, 0.4218, 0.5301]], "relaxed_in": "r²SCAN+rVV10", "starting_structure": "a calculated one, made by putting other elements into a structure from the Materials Project or the Crystallography Open Database and relaxing it with the learned potential PET-OMat"}, "values": {"refractive_index_at_long_wavelengths": 2.15, "electronic_permittivity": 4.62, "refractive_index_at_589_nm": 2.24, "refractive_index_at_589_nm_by_polarisation": {"along a": 2.21, "along b": 2.16, "along c": 2.35}, "birefringence_at_long_wavelengths": 0.149, "birefringence_at_589_nm": 0.192, "abbe_number": 17, "onset_of_direct_absorption_at_1_per_μm_eV": 3.72, "onset_above_band_gap_eV": 0.69, "onset_of_direct_absorption_at_10_per_μm_eV": 4.11, "direct_absorption_at_589_nm_per_μm": 0, "efficiency_of_an_ideal_solar_cell_0.5_μm_thick_by_direct_absorption_percent": 0.4}, "ground_state": {"method": "r²SCAN+rVV10", "program": "dft", "energy_above_hull_meV_per_atom": 27, "magnetic_order": "none"}, "notes_on_the_results": {"notes": ["Every transition is moved up by 0.67 eV, which makes the least direct gap 3.57 eV, as in HSE06. The band gap in HSE06 is 3.03 eV, and without phonons nothing is absorbed between the two.", "The transition across r²SCAN+rVV10's least direct gap, at the zone-boundary point k = (0, 1, 0), is forbidden or nearly so: its Kane energy 2|p|²/m is under 0.01 eV. The first transition at that point whose mean Kane energy is 1 eV or more lies 0.67 eV higher.", "Some polarisation reaches 1 per μm at 3.65 eV, and at 4.12 eV all of them do, a spread of 0.46 eV. By axis, it is first reached at 4.12 eV along a, 3.92 eV along b and 3.65 eV along c.", "Up to 11 eV, the mean ε₂, smoothed by 0.1 eV, has peaks of 5.7 at 4.9 eV, 5.8 at 6.6 eV and 6.1 at 8.8 eV.", "Sunlight (AM1.5G) offers 1.7 mA/cm² above the band gap of 3.03 eV, of which a film 500 nm thick on a mirror, with no reflection at its front, absorbs 0.2 by direct transitions. With only the radiative loss of a perfect absorber with that gap, a film's efficiency would be 0.4%. With so indirect a gap a real film also absorbs with a phonon's help, as silicon does, and could be far more efficient."]}, "run_times": {"this_property": ["HSE06 single point with band energies (8 atoms, 72 k-points, bands at 3 k-points): 17 s on 16 vCPUs (AMD EPYC).", "r²SCAN+rVV10 single point with independent-particle optics (8 atoms, 144 k-points, 82 bands, k·p interpolation between the k-points): 74 s on 4 vCPUs (Intel Xeon).", "r²SCAN+rVV10 single point with independent-particle optics (8 atoms, 144 k-points, 1 k-point for the optics, 26 empty bands): 37 s on 4 vCPUs (Intel Xeon).", "Together these used 12 vCPU-minutes."]}}